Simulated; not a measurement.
{"formula": "Sr2ZnN2", "space_group": "I4/mmm", "property": "point defect", "of": {"defect": "Li on Zn's site"}, "method": {"name": "HSE06 supercell at one k-point, with the atoms held where r²SCAN left them after a search in PBEsol, and corrected for its size", "program": "VASP 6.6.1, with our DFT code for the band gap and the permittivities, and pydefect 0.10.1 for the correction", "known_error": "Only two deep acceptors' levels were checked, which were 0.06 and 0.13 eV deeper than measured."}, "notes": ["Charges from +1 to −1 were calculated, in a supercell of 60 atoms whose images lie 10.9 Å apart. There, at one mean-value k-point, away from Γ, VASP relaxed six defect structures with PBEsol, and then, with r²SCAN, the best at each charge that the defect held. A relaxation stops, often at its first step in the second functional, once it is predicted to gain under 4 meV more in the first or 8 meV in the second, and that gain is counted. One that runs out of steps may have up to 50 meV left. The size correction (after Kumagai and Oba) uses a static permittivity of 15.4.", "Only the nearest neighbours are listed, so longer bonds may be left out.", "The remaining notes are on the crystal's structure and ground state.", "The gap in r²SCAN is typically 20 to 30% too narrow, by our tests."], "caution": "Some of these results are doubtful; see the notes after them.", "values": {"host_band_gap_eV": 1.67, "stable_charges": [0, -1], "transition_levels": [{"charges": "0/-1", "above_valence_band_eV": null, "below_conduction_band_eV": null}]}, "structure": {"cell": {"a": 3.853, "c": 12.773}, "sites": [["Sr", "4e", 0, 0, 0.3415], ["Zn", "2a", 0, 0, 0], ["N", "4e", 0, 0, 0.1425]], "relaxed_in": "r²SCAN", "starting_structure": "a measured one from the Crystallography Open Database"}, "ground_state": {"method": "r²SCAN", "program": "our DFT code", "energy_above_hull_meV_per_atom": 0, "magnetic_order": "none"}, "notes_on_the_results": {"notes": ["VASP then ran HSE06 on two of the defect's structures and on the perfect cell, with the atoms held. Those are the states that were stable in r²SCAN or might become so, and the hybrid hasn't tested any other charge. The valence-band top is the perfect cell's highest level, moved by r²SCAN's step from its k-point to the true top, and the gap of 1.7 eV is HSE06's by our DFT code.", "A carrier is widely spread in the hybrid. In so small a cell its exchange with itself and the size correction then make its level too deep, so that isn't settled. In our tests such acceptors came out 0.15 to 0.35 eV deeper than measured.", "As the Fermi level rises through the gap, the defect's charge goes from 0 to −1. (0/−1) isn't settled, and came out 0.38 eV above the valence-band top and 1.30 eV below the conduction-band bottom. No positive state was found to be stable in the gap.", "Counting from the valence-band top, the study from r²SCAN's energies, in the same gap, has (0/−1) shallow, about 0.063 eV from the valence-band top by a hydrogen-like model.", "At a charge of −1, it has 2 N at 1.91 Å, where Zn had 2 N at 1.82 Å. At a charge of 0, with one unpaired electron and 55% of the atoms' spin on two N, it has 2 N at 1.92 Å, where Zn had 2 N at 1.82 Å.", "At a charge of 0 a carrier has a wide orbital, which in so small a cell gains up to 0.11 eV too much by exchange with itself, so it may be bound that much less."]}, "run_times": {"this_property": ["Our DFT code, r²SCAN single point (5 atoms, 100 k-points): 5 s on 4 vCPUs (AMD EPYC).", "Our DFT code, HSE06 single point with band energies (5 atoms, 147 k-points, bands at 3 k-points): 39 s on 16 vCPUs (AMD EPYC).", "Our DFT code, r²SCAN single point with band energies (5 atoms, 243 k-points, bands at 4 k-points): 7 s on 4 vCPUs (AMD EPYC).", "Our DFT code, r²SCAN DFPT Γ-point phonons, permittivity and Born charges with their ground state (5 atoms, 243 k-points, further k-points of its own for the field's response): 18 s on 16 vCPUs (AMD EPYC).", "pydefect, finite-size charge corrections, 7 runs: 2 to 4 s each on 4 vCPUs, summing to 17 s.", "Its runs, timed or not, include those on the perfect crystal, and the semilocal search for the defect's structures."]}}